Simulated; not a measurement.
{"formula": "Ag9Au4Zn11", "space_group": "Cmmm", "property": "plasma frequency and Fermi velocity", "method": {"name": "r²SCAN", "program": "The DFT code and BoltzTraP2 26.3.1", "known_error": "In our tests on 28 metals, its plasma frequencies missed the measured ones by 13% in the median and were mostly too high, most of all in the magnets Fe and FeSn, at 1.7 and 2.6 times the measured."}, "notes": ["BoltzTraP2 interpolated the bands from 4600 irreducible k-points. The sums over the Fermi surface are at 300 K, without spin–orbit coupling. The plasma frequency is Drude's, unscreened. All electrons are taken to have one mean free path λ, which isn't calculated. Correlations that make electrons heavier are left out."], "structure": {"cell": {"a": 14.007, "b": 18.658, "c": 2.929}, "sites": [["Ag", "2a", 0, 0, 0], ["Ag", "8p", 0.1032, 0.2514, 0], ["Ag", "8p", 0.1342, 0.4202, 0], ["Au", "8p", 0.1483, 0.099, 0], ["Zn", "2c", 0.5, 0, 0.5], ["Zn", "4h", 0.2346, 0, 0.5], ["Zn", "4j", 0, 0.1444, 0.5], ["Zn", "4j", 0, 0.3486, 0.5], ["Zn", "8q", 0.2394, 0.3186, 0.5]], "relaxed_in": "r²SCAN", "starting_structure": "a calculated one from the Alexandria database"}, "values": {"plasma_frequency_eV": 6.18, "rms_fermi_velocity_1e5_m_per_s": 9.98, "resistivity_times_mean_free_path_1e-16_ohm_m2": 13.7, "lowest_plasma_frequency_eV": 5.75, "highest_plasma_frequency_eV": 6.85, "resistivity_times_mean_free_path_along_best_axis_1e-16_ohm_m2": 10.6, "resistivity_times_mean_free_path_along_worst_axis_1e-16_ohm_m2": 16.8}, "ground_state": {"method": "r²SCAN", "program": "dft", "energy_above_hull_meV_per_atom": 33, "magnetic_order": "none"}, "notes_on_the_results": {"notes": ["The plasma frequency is 6.85 eV along c, 5.88 along b and 5.75 along a, with a root mean square of 6.18. On their own k-mesh, these sums have 0.23 states per eV and atom at the Fermi level.", "The resistivity times λ is 10.6 × 10⁻¹⁶ Ω m² along c, 15.4 along b and 16.8 along a, with a harmonic mean of 13.7."]}, "run_times": {"this_property": ["r²SCAN single point with band energies, 25 runs (24 atoms, 126 k-points): from 32 s (bands at 45 k-points) to 4.3 min (bands at 418 k-points) on 16 vCPUs, summing to 38 min.", "BoltzTraP2, band interpolation and Boltzmann transport, 5 runs (24 atoms): from 11 s (11 bands, 272 irreducible k-points) to 30 s (11 bands, 1,715 irreducible k-points) on 4 vCPUs (AMD EPYC), summing to 82 s.", "BoltzTraP2, band interpolation and Boltzmann transport (24 atoms, 11 bands, 4,600 irreducible k-points): 76 s on 32 vCPUs (Intel Xeon).", "Together these used 11 vCPU-hours."]}}